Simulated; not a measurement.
{"formula": "UO", "space_group": "R-3m", "property": "relaxed structure and ground state", "method": {"name": "BEEF-vdW", "program": "VASP 6.6.1", "in_general": "The crystal is relaxed with density functional theory in VASP, a plane-wave PAW code, using BEEF-vdW, a nonlocal van der Waals functional that was trained on molecules, solids and surfaces, with spin. DFT starts from a learned potential's guess (PET-MAD or PET-OMat) where that lies near the starting structure, and from the starting structure too where the guess goes far. A few collinear magnetic orders are tried wherever a moment survives, and the relaxation keeps the starting symmetry unless such an order lowers it. All this is at 0 K, for perfectly ordered crystals, without zero-point energy, spin–orbit coupling or a Hubbard U. VASP gives the energies, forces and stresses, and our own optimiser moves the atoms and the cell, with the stress corrected for the finite cutoff.", "caveats": ["The moments on uranium are the spins alone, without the orbital moment, which opposes the spin and is usually as large or larger. The real moments on uranium, and their order, may be quite different, and in many such metals they vanish.", "Spin–orbit coupling, which is left out, splits the 5f bands of uranium, and DFT can miss strong correlation in them, so the real states at the Fermi level may be quite different.", "The ground state's runs didn't search the filling of the open d or f shell, so a state of lower energy, perhaps with a gap, may have been missed.", "Rock-salt UO is known only with some C or N in place of O. This is the ideal pure compound."]}, "notes": ["The moments on uranium are the spins alone, without the orbital moment, which opposes the spin and is usually as large or larger. The real moments on uranium, and their order, may be quite different, and in many such metals they vanish.", "Uranium has no stable isotope, so this crystal is radioactive."], "caution": "Some of these results are doubtful; see the notes after them.", "values": {"volume_Å3_per_atom": 14.79, "density_g_per_cm3": 14.26, "formation_energy_eV_per_atom": -2.352, "band_gap_eV": 0.0, "magnetic_order": "ferromagnetic", "net_spin_moment_μB_per_formula_unit": 2.23, "largest_atomic_spin_moment_μB": 1.8}, "structure": {"cell": {"a": 3.383, "c": 8.955}, "sites": [["U", "3a", 0, 0, 0], ["O", "3b", 0, 0, 0.5]], "relaxed_in": "BEEF-vdW", "starting_structure": "a calculated one from the Materials Project", "before_relaxation": {"space_group": "Fm-3m", "cell": {"a": 4.863}, "sites": [["U", "4a", 0, 0, 0], ["O", "4b", 0.5, 0.5, 0.5]]}}, "notes_on_the_results": {"notes": ["Relaxed UO: space group R-3m, 2 atoms in the primitive cell, 14.79 Å³ per atom, 14.26 g/cm³", "The crystal began in space group Fm-3m with 2 atoms in the primitive cell, and lost some of that symmetry.", "Neighbours: U has 6 O at 2.46 Å [UO₆ octahedron, angles 87 to 93°]. O has 6 U at 2.46 Å. The shortest U–U distance is 3.38 Å.", "Formation energy: −2.352 eV per atom, from α-U (space group Cmcm) and O₂ molecules.", "Magnetism: undecided, since the lowest states are too close to rank with confidence. One has opposed spins and no net moment, and the results here are for another, which is ferromagnetic, with a net moment of 2.23 μB per formula unit (μ₀M = 0.880 T). The pairs that O bridges at over 140° are U–O–U at 4.92 Å (180°). The moments within atomic spheres, whose radii are about 0.4 of each atom's shortest bond and so grow with it, are U 1.80, O −0.05 μB.", "This is the lowest state found from 15 collinear starts. On the structure to which parallel spins first relaxed, rougher runs with fewer k-points give the states these energies in meV per U, by the share of U–U pairs that are opposed: parallel, 0; 1/4 at 3.47 Å and half at 4.91 Å, +30; half at 3.47 Å and all at 4.91 Å, +31; 1/3 at 3.47 Å and 1/3 at 4.91 Å, +31. With each relaxed and with the full k-points, the best other state lies 0.3 meV per U higher. The list leaves out further states, from +90 up.", "Parallel spins gain 13.6 meV per U on leaving the crystal's symmetry, under which the electrons share a degenerate level's orbitals equally. That comes from filling some of those orbitals rather than others, together with the distortion, and mostly from the filling if the atoms hardly move.", "Spin–orbit coupling, which is left out here, splits an f shell's levels by itself, so the real crystal may have no such gain and no such distortion.", "Band gap (BEEF-vdW): none, so it is a metal. The density of states at the Fermi level, averaged over about 0.1 eV, is 1.15 per eV per atom. Its spin polarisation is 56%, in favour of the majority spin. Spin–orbit coupling, which is left out, splits the 5f bands of uranium, and DFT can miss strong correlation in them, so the real states at the Fermi level may be quite different."]}, "run_times": {"this_calculation": ["The learned potential PET-OMat, first guess at the structure, which DFT may not use (2 atoms): 12 s on 4 vCPUs (AMD EPYC).", "VASP, BEEF-vdW single point, 24 runs: from 10 s (2 atoms, 432 k-points, light settings) to 4.7 min (8 atoms, 1,024 k-points, spin-polarised) on 16 vCPUs, summing to 24 min.", "The learned potential PET-OMat, finite-difference Hessian to precondition DFT's relaxation, 10 runs: from 7 s (4 atoms) to 13 s (8 atoms) on 4 vCPUs (AMD EPYC), summing to 1.7 min.", "VASP, BEEF-vdW relaxation, 11 runs (spin-polarised): from 54 s (2 atoms, 12×12×12 k-mesh, 2 steps) to 14 min (4 atoms, 2,048 k-points, 4 steps) on 16 vCPUs, summing to 49 min.", "VASP, BEEF-vdW single point with band energies (2 atoms, 3,584 k-points, bands at 366 k-points, spin-polarised): 1.8 min on 16 vCPUs (AMD EPYC).", "Together these used 20 vCPU-hours."]}}